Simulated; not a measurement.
{"series": "CH3N(CH3)CH2CH2NCH3* → CH3N(CH3)CH2CHNCH3* + H*, on the clean faces of conductors", "what_changes": "the face", "about": "These values are gathered from the members' own records, and the series may have further members that aren't given here. A pair of members is compared in the methods that have both. The methods disagree on it if two put it in opposite orders, each by more than any stated margin, and it's otherwise too close to tell if one is within that margin. Signs are counted likewise. A percentage is null where the mean size is within the margin. Agreement between methods doesn't show that they're right.", "quantities": [{"quantity": "the reaction's energy, in eV", "methods_and_checks": ["Plane-wave PAW DFT. rev-vdW-DF2 made the structures and vibrations, from starts that learned potentials proposed, and r²SCAN+rVV10, optB88-vdW and RPBE are single points on those structures. optB88-vdW is close kin to rev-vdW-DF2, so their agreement shows little, and RPBE has no dispersion, so it binds large fragments too weakly. A star marks what is adsorbed. Each fragment is alone in its cell on a clean face, where a film that grows is crowded and rough. Energies are electronic, with no zero-point energy unless they say so. Against 9 binding energies of H, O and small molecules on Ru, Rh and Ir, derived from measurements, the mean absolute error was 0.33 eV (29% of the mean size) in rev-vdW-DF2, 0.49 (43%) in r²SCAN+rVV10, 0.33 (29%) in optB88-vdW and 0.29 (25%) in RPBE. In rev-vdW-DF2, all of them were too strong. RPBE's error is mostly that of NH₃ and two alkanes, which it binds too weakly or not at all. In rev-vdW-DF2, 7 differences between them of over 0.2 eV (0.61 on average) were 25% off, and 100% had the right sign. So rev-vdW-DF2 missed our pass mark (0.2 eV and 25%, with differences under 50% off and 85% right in sign). Trends between faces are barely tested. No measured case had a halogen, a precursor or a large ligand, or was on Mo or a compound."], "members": [{"member": "CoSi₂(111)", "rev-vdW-DF2": 0.19, "r²SCAN+rVV10": 0.09, "optB88-vdW": 0.25, "RPBE": 0.19}, {"member": "NiAl(100)", "rev-vdW-DF2": -0.66, "r²SCAN+rVV10": -0.72, "optB88-vdW": -0.74, "RPBE": -0.53}, {"member": "NiSi(111)", "rev-vdW-DF2": -0.43, "r²SCAN+rVV10": -0.57, "optB88-vdW": -0.41, "RPBE": -0.32}, {"member": "Ni₂Al₃(10-11)", "rev-vdW-DF2": -0.21, "r²SCAN+rVV10": -0.22, "optB88-vdW": -0.31, "RPBE": -0.2}], "agreement": {"margin": 0.05, "all methods but RPBE": {"on_each_member's_sign": {"agree": 4, "disagree": 0}, "on_each_pair's_order": {"agree": 6, "disagree": 0}}, "all methods": {"on_each_member's_sign": {"agree": 4, "disagree": 0}, "on_each_pair's_order": {"agree": 6, "disagree": 0}}, "r²SCAN+rVV10 against rev-vdW-DF2": {"on_each_member's_sign": {"agree": 4, "disagree": 0}, "on_each_pair's_order": {"agree": 6, "disagree": 0}, "mean_difference": -0.0775, "mean_absolute_difference_as_percent_of_the_mean_size": 20.8, "mean_absolute_difference_in_changes_between_members_as_percent_of_their_mean_size": 15.5}, "optB88-vdW against rev-vdW-DF2": {"on_each_member's_sign": {"agree": 4, "disagree": 0}, "on_each_pair's_order": {"agree": 6, "disagree": 0}, "mean_difference": -0.025, "mean_absolute_difference_as_percent_of_the_mean_size": 17.4, "mean_absolute_difference_in_changes_between_members_as_percent_of_their_mean_size": 20.9}, "RPBE against rev-vdW-DF2": {"on_each_member's_sign": {"agree": 4, "disagree": 0}, "on_each_pair's_order": {"agree": 6, "disagree": 0}, "mean_difference": 0.0625, "mean_absolute_difference_as_percent_of_the_mean_size": 16.8, "mean_absolute_difference_in_changes_between_members_as_percent_of_their_mean_size": 17.7}}}, {"quantity": "the barrier, as the rise from the reactants to the highest of them, the top and the products, in eV", "methods_and_checks": ["Plane-wave PAW DFT. rev-vdW-DF2 made the structures and vibrations, from starts that learned potentials proposed, and r²SCAN+rVV10, optB88-vdW and RPBE are single points on those structures. optB88-vdW is close kin to rev-vdW-DF2, so their agreement shows little, and RPBE has no dispersion, so it binds large fragments too weakly. A star marks what is adsorbed. Each fragment is alone in its cell on a clean face, where a film that grows is crowded and rough. Energies are electronic, with no zero-point energy unless they say so. Against 15 barriers of small molecules on Ru, Rh, Ir and NiAl, derived from measurements (three are those of functionals that match molecular beams, one of them RPBE), the mean absolute error was 0.41 eV (46% of the mean size) in rev-vdW-DF2, 0.50 (55%) in r²SCAN+rVV10, 0.35 (39%) in optB88-vdW and 0.16 (18%) in RPBE. On average rev-vdW-DF2 put the 7 from the gas 0.56 eV (77%) too low, the 5 splittings on the surface 0.29 eV (31%) too low and the 3 recombinations 0.28 eV (22%) too high. In rev-vdW-DF2, 29 differences between them of over 0.2 eV (0.87 on average) were 58% off, and 86% had the right sign. So rev-vdW-DF2 missed our pass mark (0.2 eV and 25%, with differences under 50% off and 85% right in sign). RPBE met it. Trends between faces are barely tested. No measured case had a halogen, a precursor or a large ligand, or was on Mo or a silicide."], "members": [{"member": "CoSi₂(111)", "rev-vdW-DF2": 1.02, "r²SCAN+rVV10": 0.96, "optB88-vdW": 1.09, "RPBE": 1.02}, {"member": "NiAl(100)", "rev-vdW-DF2": 0.88, "r²SCAN+rVV10": 0.95, "optB88-vdW": 0.86, "RPBE": 0.89}, {"member": "NiSi(111)", "rev-vdW-DF2": 1.18, "r²SCAN+rVV10": 1.16, "optB88-vdW": 1.3, "RPBE": 1.29}, {"member": "Ni₂Al₃(10-11)", "rev-vdW-DF2": 1.39, "r²SCAN+rVV10": 1.51, "optB88-vdW": 1.37, "RPBE": 1.42}], "agreement": {"margin": 0.05, "all methods but RPBE": {"on_each_member's_sign": {"agree": 4, "disagree": 0}, "on_each_pair's_order": {"agree": 5, "disagree": 0, "too_close_to_tell": 1}}, "all methods": {"on_each_member's_sign": {"agree": 4, "disagree": 0}, "on_each_pair's_order": {"agree": 5, "disagree": 0, "too_close_to_tell": 1}}, "r²SCAN+rVV10 against rev-vdW-DF2": {"on_each_member's_sign": {"agree": 4, "disagree": 0}, "on_each_pair's_order": {"agree": 5, "disagree": 0, "too_close_to_tell": 1}, "mean_difference": 0.0275, "mean_absolute_difference_as_percent_of_the_mean_size": 6.0, "mean_absolute_difference_in_changes_between_members_as_percent_of_their_mean_size": 37.3}, "optB88-vdW against rev-vdW-DF2": {"on_each_member's_sign": {"agree": 4, "disagree": 0}, "on_each_pair's_order": {"agree": 6, "disagree": 0}, "mean_difference": 0.0375, "mean_absolute_difference_as_percent_of_the_mean_size": 5.1, "mean_absolute_difference_in_changes_between_members_as_percent_of_their_mean_size": 30.2}, "RPBE against rev-vdW-DF2": {"on_each_member's_sign": {"agree": 4, "disagree": 0}, "on_each_pair's_order": {"agree": 6, "disagree": 0}, "mean_difference": 0.0375, "mean_absolute_difference_as_percent_of_the_mean_size": 3.4, "mean_absolute_difference_in_changes_between_members_as_percent_of_their_mean_size": 20.7}}}]}